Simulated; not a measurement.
{"formula": "CuHg2AlS4", "space_group": "I-4", "property": "point defect", "of": {"defect": "Hg on Cu's site"}, "method": {"name": "r²SCAN supercell at one k-point, searched from several starting structures in PBEsol, corrected for its size, and set against HSE06's band edges", "program": "VASP 6.6.1, with our DFT code for the band edges and the permittivity, and pydefect 0.10.1 for the correction"}, "notes": ["Only the nearest neighbours are listed, so longer bonds may be left out.", "The remaining notes are on the crystal's structure and ground state.", "r²SCAN puts Cu's and Ag's filled d levels too high, so such a compound's gap is typically 0.6 to 1.1 eV too narrow, and can close."], "caution": "Some of these results are doubtful; see the notes after them.", "structure": {"cell": {"a": 5.648, "c": 10.938}, "sites": [["Cu", "2a", 0, 0, 0], ["Hg", "2b", 0, 0, 0.5], ["Hg", "2c", 0, 0.5, 0.25], ["Al", "2d", 0, 0.5, 0.75], ["S", "8g", 0.2057, 0.2531, 0.8745]], "relaxed_in": "r²SCAN", "starting_structure": "a calculated one from the Alexandria database"}, "values": {"host_band_gap_eV": 1.33, "stable_charges": [1, 0], "further_charges_may_be_stable": true, "transition_levels": [{"charges": "+1/0", "above_valence_band_eV": 1.33, "below_conduction_band_eV": 0.01, "kind": "shallow donor"}], "formation_energy_with_fermi_level_at_valence_band_top_eV": {"+1": -0.61, "0": 0.71}, "formation_energy_with_fermi_level_in_mid_gap_eV": 0.05, "growth_for_these_energies": {"favours_the_defect": "most", "chemical_potentials_from_elements_at_0_K_eV": {"Hg": 0.0, "Cu": -0.42}, "in_equilibrium_with": ["the phases into which the crystal would decompose, in its place", "elemental Hg", "solid CuAlS₂ from the Materials Project", "solid HgAl₂S₄ from the Materials Project"]}, "opposite_growth": {"chemical_potentials_from_elements_at_0_K_eV": {"Hg": 0.0, "Cu": -0.14}, "in_equilibrium_with": ["the phases into which the crystal would decompose, in its place", "solid HgS from the Materials Project", "solid CuAlS₂ from the Materials Project", "solid Cu₃AlS₄ from our own calculations"], "adds_to_formation_energy_eV": 0.29}}, "ground_state": {"method": "r²SCAN", "program": "our DFT code", "energy_above_hull_meV_per_atom": 16, "magnetic_order": "none"}, "notes_on_the_results": {"notes": ["Charges from +1 to −1 were calculated, in a supercell of 48 atoms whose images lie 10.5 Å apart. There, at one mean-value k-point, away from Γ, VASP relaxed seven defect structures with PBEsol, and then, with r²SCAN, the best at each charge that the defect held. A relaxation stops, often at its first step in the second functional, once it is predicted to gain under 4 meV more in the first or 8 meV in the second, and that gain is counted. One that runs out of steps may have up to 50 meV left. The size correction (after Kumagai and Oba) uses a static permittivity of 14.1 to 19.0 by axis, from our DFT code's perturbation theory with r²SCAN. That functional gives this crystal a direct gap of only 0.50 eV, so the permittivity is a rough one, from a coarse k-mesh that avoids the points of high symmetry.", "Aligned by the mean electrostatic potential, HSE06's valence-band top lies 0.64 eV below r²SCAN's, and its conduction-band bottom 0.18 eV above r²SCAN's, whose gap is 0.51 eV with the supercell's settings. These values leave out spin–orbit coupling, which narrows the ground state's gap by 0.03 eV. Unless it is said below, a deep level stays put while those edges move, so its depth changes by that edge's shift.", "The level (+1/0) is shallow: no deeper state of its electron was found by a search that began in PBEsol, and a hydrogen-like model with a calculated band mass of 0.14 free-electron masses binds it by under 0.01 eV.", "At a charge of +1, it has 4 S at 2.54 Å, where Cu had 4 S at 2.30 Å.", "These energies put the crystal 16 meV per atom above its competing phases of other formulas, which is within the functional's error, so it is taken as level with them, which narrows the chemical potentials' range or fixes them.", "At a charge of −1 the extra electrons spread widely from each of the search's usual starting structures that settled in PBEsol, whose conduction band lies too low. So two distorted starting structures were relaxed again at a k-point where that band lies 0.50 eV higher. The lowest structure that kept those electrons localised wasn't the best at that charge back at the usual k-point. A DX centre isn't ruled out.", "With the Fermi level less than 0.61 eV above the valence-band top its energy is below zero, so it would form until it had pushed the Fermi level back."], "on_the_method": {"known_error": "This sort of defect wasn't checked systematically, but donors' levels deeper than 0.1 eV were 0.4 eV from measured ones on average, and anion vacancies' 0.6 eV; formation energies were 0.5 eV off for Schottky and Frenkel pairs, nearly all in halides, and a like calculation of neutral oxygen vacancies was 0.8 eV off."}}, "run_times": {"this_property": ["Our DFT code, r²SCAN single point (8 atoms, 4×4×4 k-mesh): 11 s on 4 vCPUs (Intel Xeon Platinum 8259CL).", "Our DFT code, HSE06 single point with band energies (8 atoms, 5×5×5 k-mesh, bands at 1 k-point): 36 s on 16 vCPUs (AMD EPYC).", "Our DFT code, r²SCAN single point with band energies (8 atoms, 5×5×5 k-mesh, bands at 4 k-points): 7 s on 4 vCPUs (Intel Xeon).", "Our DFT code, r²SCAN DFPT permittivity and Born charges with their ground state (8 atoms, 4×4×4 k-mesh): 10 min on 4 vCPUs (Intel Xeon Platinum 8259CL).", "Our DFT code, r²SCAN DFPT Γ-point phonons with their ground state (8 atoms, 4×4×4 k-mesh): 30 min on 4 vCPUs (Intel Xeon Platinum 8259CL).", "pydefect, finite-size charge corrections, 7 runs: 2 to 4 s each on 4 vCPUs (Intel Xeon), summing to 21 s.", "Its runs, timed or not, include those on the perfect crystal, and any on an element, but not those behind its hull of competing phases."]}}